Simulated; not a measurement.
{"material": "YSi on AlAs(001)", "family": "semiconductors under one contact", "design": {"semiconductor": "AlAs", "face": "(001)", "contact": "YSi"}, "name": "YSi on AlAs(001)", "semiconductor": "AlAs", "semiconductor_face": "(001)", "contact": "YSi", "contact_structure": "CrB type", "contact_space_group": "Cmcm", "spin": "none, so any magnetic order is left out", "terminating_element": null, "segregated_element": null, "method": "Periodic cells of alternating semiconductor and contact, each with two interfaces and its own orientation of the contact, which takes the strain. The learned potential PET-MAD chose each cell's endings and arrangement. Our DFT code then relaxed all but the semiconductor's middle in r²SCAN (PAW, 480 eV). A barrier joins r²SCAN's Fermi level to the bulk's HSE06 band edges through the electrostatic potential in that middle, with spin–orbit coupling in the valence edge. It and the interface energy are means of the cell's two interfaces. The interface energy is against the bulk semiconductor and the strained contact, whose strain energy is the learned potential's, at the chemical potentials given, which are in the middle of any range that is left free, and against the pure element for any added atoms. That with no reservoir has each cell at the potentials that favour it least, of those that the two crystals allow. A relaxation has settled once its forces are under 0.12 eV/Å and the next step promises under 0.03 eV, or once they are under 0.35 eV/Å and two steps have gained under 0.03 eV.", "check_against_measurements": {"summary": "The calculated electron barriers were compared with 84 published values, for cleanly laid metals and a few silicides on 16 semiconductors, and their difference between two semiconductors under one contact was 0.42 eV off (root mean square), or 0.38 eV without two partly finished cases. Diamond, SiC, GaN and ZnO were then set aside, as their barriers had been 0.6 to 1.2 eV off in separate checks of changing the contact, and on the other eleven it was 0.30 eV off, against 0.58 eV for predicting none, with barriers that were 0.16 eV too low on average, and nearly 0.4 eV on ZnS, ZnTe and CdTe. The difference between two contacts on one III–V crystal was worse than predicting none, and so was that between two nitrides or other such compounds on Si or Ge. On Ge, counting a later comparison, six of the seven contacts that were calculated under 0.35 eV measure 0.49 to 0.60. The ordered alloys, InAs, GaSb, AlSb, AlP, BP, BAs, BeTe, CdSe, the polar faces of CdS, compound contacts on any of these but Si and Ge, hole barriers, interface energies and the effect of changing the face are unchecked.", "properties": {"electron barrier": {"bar": "missed, with an error in a change of 0.42 eV, against a bar of 0.40 and 1.50 for predicting no change, once two partly finished cases are counted", "least_change_taken_as_resolved": "0.45 eV"}}, "failed": {"a barrier's change between two contacts on one III–V crystal": "an error in a change of 0.22 eV, against a bar of 0.40 and 0.17 for predicting no change", "a barrier's change between two nitrides or other such compounds on Si or Ge": "an error in a change of 0.36 eV, against a bar of 0.40 and 0.26 for predicting no change"}}, "notes": ["arsenic's chemical potential is against its layers as r²SCAN relaxed them, which lie much further apart than in grey arsenic", "every interface is clean and at 0 K; the search lets the outer 3 to 4 Å of each crystal mix, which for a reactive metal can take up most or all of the contact, as that may be only 11 Å thick", "the search is short and can miss the lowest arrangement, and the barriers have no image lowering or band bending", "the k-mesh is shifted to leave out the zone's centre, so states at a band's very edge aren't sampled; a negative barrier means that the Fermi level lies in the band, and its size is rough", "VASP supplied the band edges' small steps from the k-mesh to the true extrema, and the spin–orbit shift"], "caution": "Some of these results are doubtful; see the notes after them.", "electron_barrier_eV": -0.09, "hole_barrier_eV": 2.08, "hse06_band_gap_eV": 1.99, "interface_energy_J_per_m2": -0.46, "interface_energy_with_no_reservoir_J_per_m2": 0.76, "values_are": "means over the cells", "cells_without_a_result": 0, "barrier_standard_error_eV": 0.14, "barrier_standard_error_is": "from the 0.14 eV by which such a contact's cells usually scatter", "chemical_potentials_against_the_elements_eV": {"Al": -0.63, "As": -0.63, "Y": -0.92, "Si": -0.92}, "cells": [{"contact_face": "(010)", "contact_strains_percent": [4.5, -6.4], "area_angstrom2": 64.4, "formula": "Al32As36Si16Y24", "electron_barrier_eV": -0.09, "hole_barrier_eV": 2.08, "interface_energy_J_per_m2": -0.46, "k_mesh": [4, 4, 1], "largest_force_eV_per_angstrom": 0.038, "relaxation_settled": true, "thickest_mixed_layer_angstrom": 0.0, "contact_atoms": 40, "contact_atoms_over_3.6_angstrom_from_the_semiconductors": 24, "structure_from_the_learned_potential": {"lattice_angstrom": [[8.028, 0.0, 0.0], [0.0, 8.028, 0.0], [2.013, 1.997, 37.588]], "species": ["Si", "Si", "Si", "Si", "Y", "Y", "Y", "Y", "Y", "Y", "Y", "Y", "As", "As", "As", "As", "Al", "Al", "Al", "Al", "As", "As", "As", "As", "Al", "Al", "Al", "Al", "As", "As", "As", "As", "Al", "Al", "Al", "Al", "As", "As", "As", "As", "Al", "Al", "Al", "Al", "As", "As", "As", "As", "Al", "Al", "Al", "Al", "As", "As", "As", "As", "Al", "Al", "Al", "Al", "As", "As", "As", "As", "Al", "Al", "Al", "Al", "As", "As", "As", "As", "Al", "Al", "Al", "Al", "As", "As", "As", "As", "Y", "Y", "Y", "Y", "Y", "Y", "Y", "Y", "Si", "Si", "Si", "Si", "Si", "Si", "Si", "Si", "Y", "Y", "Y", "Y", "Y", "Y", "Y", "Y", "Si", "Si", "Si", "Si"], "cartesian_positions_angstrom": [[6.016, 4.016, -15.311], [6.016, 8.03, -15.311], [2.002, 8.03, -15.31], [2.002, 4.016, -15.31], [8.023, 2.009, -14.603], [8.024, 6.022, -14.603], [4.01, 2.009, -14.603], [4.01, 6.022, -14.603], [6.019, 8.03, -12.385], [6.019, 4.017, -12.385], [2.005, 8.03, -12.385], [2.005, 4.017, -12.385], [8.026, 2.01, -11.561], [8.026, 6.023, -11.561], [4.012, 6.023, -11.561], [4.012, 2.01, -11.561], [6.021, 6.02, -9.945], [6.021, 2.006, -9.945], [2.007, 2.006, -9.945], [2.007, 6.02, -9.945], [6.019, 4.012, -8.553], [2.004, 4.012, -8.553], [2.004, 8.026, -8.553], [6.019, 8.026, -8.553], [4.011, 0.001, -7.098], [4.012, 4.015, -7.098], [8.025, 4.015, -7.097], [8.025, 0.001, -7.097], [4.013, 6.021, -5.706], [4.014, 2.007, -5.706], [8.027, 6.02, -5.706], [8.027, 2.007, -5.706], [6.021, 2.007, -4.257], [6.021, 6.021, -4.257], [2.007, 2.007, -4.257], [2.007, 6.021, -4.257], [6.021, 4.014, -2.838], [6.021, 0.0, -2.838], [2.007, 4.014, -2.838], [2.007, 0.0, -2.838], [0.0, 0.0, -1.419], [0.0, 4.014, -1.419], [4.014, 0.0, -1.419], [4.014, 4.014, -1.419], [0.0, 2.007, 0.0], [0.0, 6.021, 0.0], [4.014, 2.007, 0.0], [4.014, 6.021, 0.0], [2.007, 6.021, 1.419], [2.007, 2.007, 1.419], [6.021, 6.021, 1.419], [6.021, 2.007, 1.419], [2.007, 0.0, 2.838], [2.007, 4.014, 2.838], [6.021, 0.0, 2.838], [6.021, 4.014, 2.838], [4.014, 4.014, 4.257], [4.014, 0.0, 4.257], [8.028, 4.014, 4.257], [8.028, 0.0, 4.257], [4.014, 6.02, 5.707], [4.014, 2.007, 5.707], [8.028, 6.02, 5.707], [8.028, 2.007, 5.707], [2.007, 6.02, 7.096], [6.021, 6.02, 7.096], [2.007, 2.006, 7.096], [6.021, 2.006, 7.096], [2.009, 4.013, 8.554], [6.023, 8.027, 8.554], [6.023, 4.013, 8.554], [2.009, 8.026, 8.554], [4.017, 4.013, 9.943], [0.003, 8.027, 9.943], [4.017, 8.027, 9.943], [0.003, 4.013, 9.943], [4.015, 6.019, 11.562], [8.029, 6.019, 11.562], [8.029, 2.005, 11.562], [4.015, 2.005, 11.562], [2.008, 8.025, 12.402], [2.008, 4.011, 12.402], [6.022, 8.025, 12.403], [6.022, 4.011, 12.403], [8.027, 2.0, 14.618], [8.027, 6.014, 14.618], [4.014, 2.0, 14.618], [4.013, 6.014, 14.618], [2.006, 8.021, 15.322], [2.006, 4.008, 15.322], [6.02, 8.021, 15.322], [6.02, 4.008, 15.322], [4.014, 8.022, 16.905], [4.014, 4.008, 16.905], [8.028, 8.022, 16.905], [8.028, 4.008, 16.905], [2.009, 6.014, 17.649], [2.009, 2.0, 17.649], [6.023, 6.014, 17.649], [6.023, 2.0, 17.649], [4.015, 8.02, 19.953], [4.015, 4.006, 19.953], [8.029, 8.02, 19.953], [8.029, 4.006, 19.953], [2.007, 6.014, 20.69], [2.007, 2.0, 20.69], [6.021, 6.014, 20.69], [6.021, 2.0, 20.69]]}, "structure_relaxed_in_r2scan": {"lattice_angstrom": [[8.028, 0.0, 0.0], [0.0, 8.028, 0.0], [2.009, 2.0, 37.557]], "species": ["Si", "Si", "Si", "Si", "Y", "Y", "Y", "Y", "Y", "Y", "Y", "Y", "As", "As", "As", "As", "Al", "Al", "Al", "Al", "As", "As", "As", "As", "Al", "Al", "Al", "Al", "As", "As", "As", "As", "Al", "Al", "Al", "Al", "As", "As", "As", "As", "Al", "Al", "Al", "Al", "As", "As", "As", "As", "Al", "Al", "Al", "Al", "As", "As", "As", "As", "Al", "Al", "Al", "Al", "As", "As", "As", "As", "Al", "Al", "Al", "Al", "As", "As", "As", "As", "Al", "Al", "Al", "Al", "As", "As", "As", "As", "Y", "Y", "Y", "Y", "Y", "Y", "Y", "Y", "Si", "Si", "Si", "Si", "Si", "Si", "Si", "Si", "Y", "Y", "Y", "Y", "Y", "Y", "Y", "Y", "Si", "Si", "Si", "Si"], "cartesian_positions_angstrom": [[6.018, 4.015, -15.284], [6.018, 8.029, -15.284], [2.005, 8.029, -15.284], [2.005, 4.015, -15.284], [8.025, 2.008, -14.599], [8.025, 6.022, -14.599], [4.011, 2.008, -14.599], [4.011, 6.022, -14.599], [6.019, 8.028, -12.407], [6.019, 4.014, -12.407], [2.005, 8.028, -12.407], [2.005, 4.014, -12.406], [8.026, 2.007, -11.574], [8.026, 6.021, -11.574], [4.012, 6.021, -11.574], [4.012, 2.007, -11.574], [6.02, 6.02, -9.945], [6.02, 2.006, -9.945], [2.006, 2.006, -9.945], [2.006, 6.02, -9.945], [6.021, 4.012, -8.534], [2.006, 4.012, -8.534], [2.006, 8.026, -8.534], [6.021, 8.026, -8.534], [4.013, 0.0, -7.107], [4.013, 4.014, -7.107], [8.027, 4.014, -7.106], [8.027, 0.0, -7.106], [4.014, 6.02, -5.685], [4.014, 2.007, -5.685], [8.027, 6.02, -5.685], [8.027, 2.007, -5.685], [6.021, 2.007, -4.257], [6.021, 6.021, -4.257], [2.007, 2.007, -4.257], [2.007, 6.021, -4.257], [6.021, 4.014, -2.838], [6.021, 0.0, -2.838], [2.007, 4.014, -2.838], [2.007, 0.0, -2.838], [0.0, 0.0, -1.419], [0.0, 4.014, -1.419], [4.014, 0.0, -1.419], [4.014, 4.014, -1.419], [0.0, 2.007, 0.0], [0.0, 6.021, 0.0], [4.014, 2.007, 0.0], [4.014, 6.021, 0.0], [2.007, 6.021, 1.419], [2.007, 2.007, 1.419], [6.021, 6.021, 1.419], [6.021, 2.007, 1.419], [2.007, 0.0, 2.838], [2.007, 4.014, 2.838], [6.021, 0.0, 2.838], [6.021, 4.014, 2.838], [4.014, 4.014, 4.257], [4.014, 0.0, 4.257], [8.028, 4.014, 4.257], [8.028, 0.0, 4.257], [4.013, 6.02, 5.69], [4.013, 2.006, 5.69], [8.027, 6.02, 5.689], [8.027, 2.006, 5.69], [2.006, 6.019, 7.113], [6.02, 6.019, 7.113], [2.006, 2.005, 7.113], [6.02, 2.005, 7.113], [2.007, 4.012, 8.545], [6.021, 8.025, 8.545], [6.021, 4.012, 8.545], [2.007, 8.025, 8.545], [4.014, 4.01, 9.951], [0.0, 8.024, 9.951], [4.014, 8.024, 9.951], [0.0, 4.01, 9.951], [4.014, 6.017, 11.572], [8.028, 6.017, 11.572], [8.028, 2.003, 11.572], [4.014, 2.003, 11.572], [2.007, 8.024, 12.392], [2.007, 4.01, 12.392], [6.021, 8.024, 12.392], [6.021, 4.01, 12.392], [8.028, 2.002, 14.595], [8.028, 6.016, 14.595], [4.014, 2.002, 14.595], [4.014, 6.016, 14.595], [2.007, 8.023, 15.292], [2.007, 4.009, 15.292], [6.021, 8.023, 15.292], [6.021, 4.009, 15.292], [4.012, 8.022, 16.915], [4.012, 4.008, 16.915], [8.026, 8.022, 16.915], [8.026, 4.008, 16.915], [2.005, 6.015, 17.622], [2.005, 2.002, 17.622], [6.019, 6.015, 17.622], [6.019, 2.002, 17.622], [4.013, 8.022, 19.944], [4.013, 4.008, 19.944], [8.026, 8.022, 19.944], [8.026, 4.008, 19.944], [2.006, 6.015, 20.629], [2.006, 2.001, 20.629], [6.019, 6.015, 20.629], [6.019, 2.001, 20.629]]}}], "notes_on_the_results": {"notes": ["in cell 1 the two interfaces together are rich in the semiconductor's anions, as the search could choose among a face's endings and add atoms; a real contact with fewer to draw on could have another barrier", "at electron barriers under 0.04 eV the Fermi level is inside r²SCAN's own conduction band, whose electrons may hold the barrier up", "a negative interface energy may mean that the two crystals gain by reacting, or may come from where a free chemical potential was put in its range. The barrier is that of the arrangements found, and another search could give a different one", "the search could add or remove atoms at the chemical potentials given, as if from a reservoir, and the interface energy includes what that gained; had the two crystals been their only source, with pure elements left over, the same cells would give 0.76 J/m², or less if those elements reacted in turn"]}, "run_times": ["structure search with the learned potential PET-MAD, 5 runs (104 to 142 atoms): 323 to 585 s each on 16 vCPUs (AMD EPYC, Intel Xeon).", "r²SCAN relaxation in our DFT code (108 atoms): 65 s on 16 vCPUs (AMD EPYC).", "r²SCAN single point in our DFT code (108 atoms): 394 s on 16 vCPUs (AMD EPYC)."]}